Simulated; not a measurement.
{"formula": "BaAu10Sn", "space_group": "Pmmm", "property": "optical response and colour of a metal", "method": {"name": "r²SCAN", "program": "dft", "known_error": "In our tests on 21 metals, its reflectance near 633 nm missed the measured one by 4 percentage points in the median, but by 19 to 28 in copper, TiN and AuAl₂, and in an earlier test by 38 in VN."}, "notes": ["The spectrum is that of independent particles, without local fields or spin–orbit coupling. The free electrons' damping isn't calculated, but taken as 0.1 eV. The transitions between bands are smeared by 0.1 eV, and their lifetimes, which would smooth peaks and dips, are left out.", "A reflectance is a flat surface's at normal incidence, and the colour is that of its mirror reflection in daylight. They and ε are means over polarisations. The film is free-standing and has that mean ε, and the sunlight is AM1.5G. The sphere is far smaller than the wavelength, and a value for a range is a mean over photon energy.", "r²SCAN puts the filled d bands of Au too high, so any transitions from them begin too low, in a true metal by some tenths of an eV.", "The lowest plasmon is taken as the first energy at which ε₁ rises through zero with an ε₂ under 2, or under 5 if that zero is sharp."], "values": {"unscreened_plasma_energy_of_free_electrons_eV": 4.51, "least_unscreened_plasma_energy_over_polarisations_eV": 4.08, "polarisation_of_plasmon_and_onset": "along a", "lowest_plasmon_eV": null, "interband_onset_eV": null, "reflectance_percent": {"450 nm": 50, "550 nm": 56, "633 nm": 63, "650 nm": 64}, "permittivity_at_633_nm": {"ε1": -7.9, "ε2": 14}, "interband_ε2": {"0.5 eV": 69, "0.75 eV": 49, "1 eV": 45, "1.25 eV": 33, "1.5 eV": 22, "2 eV": 13, "3 eV": 9.4, "5 eV": 5.3}, "plasmonic_quality_−ε1/ε2_at_633_nm": 0.58, "colour_CIELAB": {"L*": 80, "a*": 3, "b*": 7, "C*": 7}, "sunlight_absorbed_by_an_opaque_piece_percent": 36, "daylight_through_a_10_nm_film_percent": 33, "width_of_hyperbolic_range_eV": 0.0, "absorption_of_a_small_sphere_in_water_um2_per_um3": {"400 to 700 nm": 23, "700 to 1350 nm": 4.5}, "mean_interband_ε2_from_800_to_2500_nm": 41}, "structure": {"cell": {"a": 4.676, "b": 5.653, "c": 9.732}, "sites": [["Ba", "1a", 0, 0, 0], ["Au", "1d", 0.5, 0, 0.5], ["Au", "1f", 0.5, 0.5, 0], ["Au", "2q", 0, 0, 0.3443], ["Au", "2r", 0, 0.5, 0.1978], ["Au", "4v", 0.5, 0.2455, 0.2464], ["Sn", "1g", 0, 0.5, 0.5]], "relaxed_in": "r²SCAN", "starting_structure": "a calculated one from the Alexandria database"}, "ground_state": {"method": "r²SCAN", "program": "dft", "energy_above_hull_meV_per_atom": 58, "magnetic_order": "none"}, "notes_on_the_results": {"notes": ["The free electrons' plasma energy is 4.51 eV (5.0 along a, 4.4 along b and 4.1 along c). The plasmon is given for light polarised along a, where the crystal conducts best. That polarisation's ε₁ first rises through zero at 6.03 eV, but with an ε₂ of 3.5 that is too damped to count as a plasmon. With such a loss a zero counts only if its width is under a fifth of its energy, and this one's width is 4.62 eV. That polarisation has no plasmon up to 21 eV.", "For light polarised along a, the ε₂ of the transitions between bands is already over 1 at 0.3 eV, the lowest energy that is looked at, so no onset is given.", "At 633 nm, by axis, ε is −11 + 10i along a, −8.3 + 15i along b and −4.6 + 16i along c. Depending on the polarisation, it reflects 69% along a, 62% along b and 56% along c, a contrast of 13 points.", "The absorption of a small sphere of it in water has no strong, clear peak between 0.5 and 5 eV, but rises to 82 μm² per μm³ by 5 eV. The sphere's plasmon needs ε₁ near −3.5 and a small ε₂.", "From 6.04 eV to 7.15 eV, ε₁ is negative for one polarisation and positive for another. But to count as hyperbolic it has to be larger in size than ε₂ in both, and no such range is 0.05 eV wide. Within that stretch it comes nearest at 6.52 eV, where ε is 0.41 + 3.6i along a, −0.33 + 3.6i along b and −0.43 + 3.8i along c."]}, "run_times": {"this_property": ["r²SCAN single point with independent-particle optics (12 atoms, 252 k-points, 126-point k-mesh for the optics, 188 bands, k·p interpolation between the k-points): 3.0 min on 4 vCPUs (Intel Xeon)."]}}